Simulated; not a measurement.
{"film": "amorphous Ga–Zn oxide (Ga:Zn = 1:2)", "defect": "one H in an oxygen vacancy", "method": "Plane-wave PAW DFT in VASP 6.6.1, with the potentials In_d, Ga_d_GW, Zn, O and H, at 450 eV, in a periodic amorphous cell of about 72 metal atoms, made self-consistent at the one k-point (¼, ¼, ¼). Each run begins with a rough one in PBEsol, which in a charged cell gives a BRMIX warning, as it starts from neutral atoms. Every run is a single point at a structure that r²SCAN relaxed in our DFT code, in a cell that a learned potential had quenched. A defect's structure is a minimum from a search about one site. It needn't be the lowest there, nor its charge the stable one. The cell has one defect for about 100 O, and a uniform background cancels any charge. Its O are matched to the perfect film's by the least movement, which also names any vacant site, and a distance from the defect is from the nearest of that site and its H. r²SCAN and LAK are meta-GGAs, and HSE06 is a screened hybrid. A hyperfine coupling, as ESR or ENDOR sees it, is between the cell's one unpaired electron and a nucleus, with the atoms at rest, scalar relativity and no spin–orbit coupling. It has an isotropic (Fermi contact) part and a dipolar one, and its principal values include both. The core's polarisation is included for O, and left out for the metals. The nuclear g-factors are 5.586 for ¹H, −0.758 for ¹⁷O, 1.231 for ¹¹⁵In, 1.344 for ⁶⁹Ga and 0.350 for ⁶⁷Zn, from PySCF's table. An atom's spin is that within its own sphere, so the atoms' spins add up to less than one, and H's small sphere holds only about 37% of a neutral H atom's. The spread is the share of the atoms over which the spin lies, by the participation ratio of their spins' sizes. The pattern's standard deviation is that in field of all the ESR lines together, resolved splittings included, from the couplings of all the cell's In, Ga and H, taken as those isotopes, over all directions, at a g of 2 and in a much greater field. It isn't one line's width, and where one nucleus gives most of it, ESR may see separate lines. In, Ga and Zn count as bonded to O within 2.65, 2.35 and 2.5 Å, and to H within 2.45, 2.2 and 2.25, and H to O within 1.3.", "film's_making": "The film is modelled by 7 cubic, periodic and stoichiometric cells of 156 atoms, with no surface and no hydrogen of their own. A learned potential cooled each from a melt, at 30 K/ps from 1,900 to 700 K, at no pressure. Most compositions were cooled more slowly, but those like this one then tend to crystallise. 1 more of this film's cells was dropped for beginning to crystallise. r²SCAN relaxed the cells to zero pressure, though a cube keeps a shear stress of about 1 GPa, and aged them: it put a vacancy (neutral, and +2) or a proton at each O, or a hydride beside each metal atom, relaxed, undid that and relaxed again, and kept any form that was over 0.04 eV lower with no O–O or metal–metal bond. A wider search can still find lower ones. A sputtered or ALD film isn't made so, and its structure may differ.", "known_errors": "Such a form is almost never the stable one, and many sites have none. Of about 2,100, 99% lay over the mean of the two neighbouring charges in HSE06, and a neutral H atom by 1.7 to 3.2 eV. In eight small radicals in r²SCAN, each element's largest principal values were on average within 3% of those of PySCF with all electrons. In another, whose spin lies in a p orbital of O, r²SCAN's isotropic part there was 50% too large, and HSE06's 4%. At a Zn with spin in its d shell, the core's term that is left out can exceed the isotropic coupling. In six defects' cells in r²SCAN, four k-points moved the largest isotropic coupling by at most 3%, though in three the gap closed, so a larger cell, which wasn't tried, might not hold the electron so. LAK's and HSE06's values are at r²SCAN's structure, and would differ at their own. No second code has repeated a film.", "lab_check": "Against the largest principal values at ten nuclei, of interstitial Zn in ZnSe, H in CaF₂, muonium in MgO and the radicals ZnH, GaO and InO, HSE06's median miss was 5%, with eight within 30%, which passes our bars of 15% and three quarters. r²SCAN's was 5%, and LAK's 6%. But the only Ga and In among them, in GaO and InO, were 46 and 68% too small in HSE06, 30 and 44% in r²SCAN, and 10 and 12% in LAK. We found no measured coupling of a vacancy, or in a film.", "series": "Hyperfine couplings: single H atoms in oxygen vacancies in amorphous Ga–Zn oxide (Ga:Zn = 1:2)", "cell": {"name": "cell 6, site 147", "atoms_with_no_defect": "Ga24 Zn48 O84", "side_Å": 12.54, "film's_density_g/cm³": 5.14}, "charge": "0", "hydrogen_is": "H on metal", "metals_about_the_vacant_site_in_the_perfect_film": "GaZn2", "atoms_within_4_Å_of_the_defect_or_described_below,_by_their_numbers_in_this_cell,_xyz_in_Å": "the vacant site: -0.25 -0.02 -0.44; H 155: 0.00 0.00 0.00; Zn 35: -1.49 0.30 -0.87; Zn 32: -0.36 0.49 1.49; O 125: -0.03 -0.55 -2.47; O 92: 1.84 -1.73 -0.15; Ga 21: 0.94 -1.98 -1.75; O 135: -2.16 1.23 0.90; O 152: -2.76 -1.11 -0.92; Ga 4: 2.85 -0.16 0.34; O 94: 2.41 1.58 -0.21; O 114: 0.05 2.34 2.02; O 84: -2.34 1.73 -1.98; O 110: -0.59 -0.68 3.01; Zn 55: 1.26 2.92 0.57; O 96: 2.49 -0.13 2.13; Zn 57: -0.74 2.68 -2.55; O 142: -0.47 -3.18 -1.85; O 128: -0.39 3.47 -0.34; Ga 7: -1.61 3.01 1.03; Zn 48: 0.78 0.58 -3.83; Ga 16: -2.70 -2.57 0.14; Zn 26: -1.07 -2.05 -3.33; Zn 44: 1.38 -1.25 3.22; O 102: 1.22 2.40 -2.92; O 108: -1.28 -3.43 0.96; O 151: 2.89 0.25 -2.72; Zn 61: -1.41 -2.47 2.66; Ga 5: 2.75 1.96 -1.98; Zn 34: -3.57 0.18 1.66; Ga 0: 1.97 -3.30 0.93; Zn 45: 2.36 -2.99 -3.68; Zn 60: -1.82 -4.57 -1.99", "electrons": "one more than O²⁻, OH⁻, H⁻ and H₂ need", "spin's_spread": {"r²SCAN": 0.049, "LAK": 0.048, "HSE06": 0.043}, "atom_with_the_most_spin_in_its_sphere": {"r²SCAN": "Ga 21", "LAK": "Ga 21", "HSE06": "Ga 21"}, "nuclei,_which_are_any_H_and_the_atoms_with_the_most_spin_or_contact_density": [{"nucleus": "¹H of atom 155", "neighbours_(and_how_many_O_each_metal_has)": "Zn at 1.61 Å (3 O), Zn at 1.75 Å (4 O); nearest O at 2.53 and 2.53 Å", "spin_in_s,_p_and_d": {"r²SCAN": "0.003 0.000 0.000", "LAK": "0.002 0.000 0.000", "HSE06": "0.002 0.000 0.000"}, "isotropic_coupling_MHz": {"r²SCAN": 11.5, "LAK": 9.6, "HSE06": 8.2}, "principal_values_MHz": {"r²SCAN": [10.3, 10.8, 13.5], "LAK": [8.3, 8.8, 11.6], "HSE06": [6.9, 7.4, 10.3]}}, {"nucleus": "⁶⁹Ga of atom 21", "neighbours": "O at 1.85, 1.86 and 1.87 Å; nearest metal Zn at 2.56 Å", "from_the_defect_Å": 2.63, "in_the_perfect_film": "O at 1.81, 1.84, 1.87 and 1.88 Å; nearest metal Zn at 2.68 Å", "moved_from_there_Å": 0.9, "spin_in_s,_p_and_d": {"r²SCAN": "0.072 0.091 0.016", "LAK": "0.075 0.094 0.015", "HSE06": "0.078 0.099 0.018"}, "isotropic_coupling_MHz": {"r²SCAN": 1374, "LAK": 1413, "HSE06": 1467}, "principal_values_MHz": {"r²SCAN": [1307, 1313, 1503], "LAK": [1339, 1346, 1554], "HSE06": [1394, 1401, 1607]}}, {"nucleus": "⁶⁷Zn of atom 45", "neighbours": "O at 1.90, 1.94 and 2.11 Å; nearest metal Ga at 2.61 Å", "from_the_defect_Å": 5.11, "in_the_perfect_film": "O at 1.92, 1.95, 2.02 and 2.10 Å; nearest metal Zn at 2.85 Å", "moved_from_there_Å": 0.35, "spin_in_s,_p_and_d": {"r²SCAN": "0.049 0.057 0.019", "LAK": "0.052 0.061 0.015", "HSE06": "0.054 0.060 0.016"}, "isotropic_coupling_MHz": {"r²SCAN": 219, "LAK": 219, "HSE06": 231}, "principal_values_MHz": {"r²SCAN": [204, 211, 242], "LAK": [204, 210, 244], "HSE06": [216, 222, 255]}}, {"nucleus": "¹⁷O of atom 142", "neighbours_(and_how_many_O_each_metal_has)": "Ga at 1.86 Å (3 O), Zn at 1.94 Å (4 O), Zn at 1.95 Å (4 O)", "from_the_defect_Å": 3.47, "in_the_perfect_film": "Ga at 1.87 Å (4 O), Zn at 1.98 Å (4 O), Zn at 2.02 Å (4 O), Ga at 2.28 Å (5 O)", "moved_from_there_Å": 0.67, "spin_in_s,_p_and_d": {"r²SCAN": "0.006 0.079 0.000", "LAK": "0.006 0.079 0.000", "HSE06": "0.006 0.075 0.000"}, "isotropic_coupling_MHz": {"r²SCAN": -48.2, "LAK": -50.6, "HSE06": -47.4}, "principal_values_MHz": {"r²SCAN": [-32.0, -32.7, -79.8], "LAK": [-35.4, -36.3, -80.1], "HSE06": [-31.7, -32.2, -78.2]}}, {"nucleus": "¹⁷O of atom 125", "neighbours_(and_how_many_O_each_metal_has)": "Ga at 1.87 Å (3 O), Zn at 1.94 Å (5 O), Zn at 2.02 Å (4 O), Zn at 2.32 Å (4 O)", "from_the_defect_Å": 2.11, "in_the_perfect_film": "Ga at 1.88 Å (4 O), Zn at 1.96 Å (4 O), Zn at 2.00 Å (5 O), Zn at 2.02 Å (4 O)", "moved_from_there_Å": 1.28, "spin_in_s,_p_and_d": {"r²SCAN": "0.003 0.065 0.000", "LAK": "0.003 0.066 0.000", "HSE06": "0.003 0.064 0.000"}, "isotropic_coupling_MHz": {"r²SCAN": -26.1, "LAK": -28.5, "HSE06": -24.9}, "principal_values_MHz": {"r²SCAN": [-12.8, -13.1, -52.3], "LAK": [-15.7, -16.3, -53.4], "HSE06": [-11.6, -12.0, -51.1]}}, {"nucleus": "⁶⁷Zn of atom 60", "neighbours": "O at 1.91, 1.94, 2.03 and 2.03 Å; nearest metal Zn at 2.95 Å", "from_the_defect_Å": 5.06, "in_the_perfect_film": "O at 1.89, 1.98, 2.02 and 2.04 Å; nearest metal Zn at 2.87 Å", "moved_from_there_Å": 0.04, "spin_in_s,_p_and_d": {"r²SCAN": "0.002 0.003 0.003", "LAK": "0.002 0.003 0.003", "HSE06": "0.002 0.003 0.002"}, "isotropic_coupling_MHz": {"r²SCAN": 11.3, "LAK": 10.1, "HSE06": 10.4}, "principal_values_MHz": {"r²SCAN": [10.1, 10.8, 13.0], "LAK": [8.9, 9.5, 11.8], "HSE06": [9.4, 9.9, 12.0]}}, {"nucleus": "⁶⁷Zn of atom 26", "neighbours": "O at 1.88, 1.95, 2.00 and 2.02 Å; nearest metal Ga at 2.56 Å", "from_the_defect_Å": 3.62, "in_the_perfect_film": "O at 1.90, 1.95, 1.96 and 2.02 Å; nearest metal Zn at 2.67 Å", "moved_from_there_Å": 0.28, "spin_in_s,_p_and_d": {"r²SCAN": "-0.002 -0.002 0.001", "LAK": "-0.002 -0.003 0.000", "HSE06": "-0.001 -0.002 0.000"}, "isotropic_coupling_MHz": {"r²SCAN": -7.0, "LAK": -8.3, "HSE06": -5.9}, "principal_values_MHz": {"r²SCAN": [-6.8, -6.9, -7.4], "LAK": [-8.1, -8.2, -8.7], "HSE06": [-5.8, -5.8, -6.3]}}], "ESR_pattern's_standard_deviation_mT": {"whole": {"r²SCAN": 55.0, "LAK": 56.6, "HSE06": 58.7}, "without_the_nucleus_that_adds_most": {"r²SCAN": 0.7, "LAK": 0.7, "HSE06": 0.6}}, "run_times": ["r²SCAN single point with spin, and hyperfine couplings, in VASP (156 atoms): 980 s on 16 vCPUs (Intel Xeon).", "LAK single point with spin, and hyperfine couplings, in VASP (156 atoms): 1,048 s on 16 vCPUs (Intel Xeon).", "HSE06 single point with spin, and hyperfine couplings, in VASP (156 atoms): 2,728 s on 32 vCPUs (AMD EPYC)."]}